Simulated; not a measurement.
{"formula": "Tl2Cr2SnSe6", "space_group": "C2/m", "property": "band gap", "method": {"name": "HSE06, without phonons or spin–orbit coupling", "program": "dft", "known_error": "In our tests on 44 magnetic insulators of 3d metals, HSE06 missed the measured gap, mostly an edge of absorption, by 0.7 eV on average, and was usually too wide."}, "notes": ["Whether the gap is direct is judged in the zone of the magnetic cell, which is twice as large as the crystal's primitive cell and folds its bands.", "HSE06 can open a false gap in a magnetic chalcogenide, pnictide or intermetallic compound of V, Cr, Fe, Co or Ni that is really a metal, or make a real gap far too wide: in one of our tests three times the measured one.", "HSE06 with spin–orbit coupling isn't set up here for magnets.", "Spin–orbit coupling, which is left out, may change this gap.", "The remaining notes are on the crystal's structure and ground state.", "r²SCAN+rVV10 can choose the wrong magnetic order, or give one to a crystal that really has none."], "structure": {"cell": {"a": 6.512, "b": 11.339, "c": 7.935, "beta": 105.11}, "sites": [["Tl", "4g", 0, 0.1598, 0], ["Cr", "4h", 0, 0.332, 0.5], ["Sn", "2c", 0, 0, 0.5], ["Se", "4i", 0.2945, 0, 0.3148], ["Se", "8j", 0.2357, 0.1739, 0.6876]], "relaxed_in": "r²SCAN+rVV10", "starting_structure": "a calculated one from the Alexandria database"}, "values": {"band_gap_eV": 0.78, "gap_type": "indirect", "least_direct_gap_eV": 0.97, "band_gap_with_spin_orbit_eV": null}, "ground_state": {"method": "r²SCAN+rVV10", "program": "dft", "energy_above_hull_meV_per_atom": 0, "band_gap_eV": 0.55, "band_gap_with_spin_orbit_eV": 0.47, "magnetic_order": "antiferromagnetic"}, "run_times": {"this_property": ["HSE06 single point with band energies, 2 runs (22 atoms, 18 k-points, bands at 7 k-points, spin-polarised): 2.0 to 2.6 min each on 32 vCPUs (Intel Xeon).", "PBEsol+U single point, 6 runs (22 atoms, 8 k-points, spin-polarised): 20 to 28 s each on 4 vCPUs (Intel Xeon), summing to 2.6 min.", "PBEsol+U search for the lowest filling of the orbitals (22 atoms, 8 k-points, spin-polarised, light settings): 57 s on 4 vCPUs (Intel Xeon).", "Together these used 2.7 vCPU-hours."]}}